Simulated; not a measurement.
{"material": "amorphous Ge₆Te₇₈Se₁₆", "family": "selector and phase-change alloys", "design": {"base": "Te", "second": "Se", "second_percent": 16, "third": "Ge", "third_percent": 6, "fourth": null, "fourth_percent": 0}, "nominal_atomic_percent": {"Ge": 6.0, "Se": 16.0, "Te": 78.0}, "method": "One cell of this glass. A learned potential (a NEP) made a melt of about 100 atoms at 1400 K. The DFT code then cooled it on r²SCAN+rVV10's own forces, from 1200 to 300 K at 14 K/ps under 0.3 GPa, at Γ, with large-core PAW datasets, a cutoff of 300 eV, a smearing of 0.15 eV, steps of 10 fs and a loose convergence of the electrons. It then relaxed the atoms and the volume at 0 K, with its usual datasets. One cell's values scatter about the glass's. The load was chosen to bring six trial glasses near their measured densities when a learned potential cooled them. So fast a quench leaves more disorder than a real glass has, and the composition may really crystallise or unmix. The DFT code calculated the cells in r²SCAN+rVV10 at Γ, without spin. A cell counts as relaxed if no force is over 0.15 eV/Å. A learned potential proposes how the ions follow a strain or a field, and directions in which it slides are pinned. That can leave one cell's modulus a fifth too high. The moduli are Voigt's averages, an upper bound. Neighbours are counted within 0.4 Å of the sum of their covalent radii but not across four-membered rings, and their means are over the atoms. The mean bond length averages each kind of bond's median. The formation energy is from the elements' crystals, in the same build and at the same cutoff but on their own k-meshes, with no correction. The electrons' responses are plain r²SCAN's. ε∞ and the Born charges are by perturbation theory, on a shifted 2×2×2 mesh. The spectrum is the DFT code's, of independent electrons on a 2×2×2 mesh, with the empty bands raised by HSE06's shift. Tauc's line is fitted where α is 100,000 to 400,000 per cm. The index is at 1550 nm, from that spectrum alone. The index leaves out the defects' absorption, below the Tauc gap or under 0.25 eV in r²SCAN. From that cut up to the foot of the range of Tauc's fit, or to 0.2 eV above the cut if that is higher, ε₂ is capped by a curve of Tauc's form, (1 − cut/E)², which is scaled to meet the spectrum there, so that ε₂ falls to zero with no step. That shape is a choice. The cut, and the share of ε₂ that the cap keeps, are the whole glass's. A nearly gapless cell's index can be a fifth from the others'. In plain r²SCAN this cell's gap is 0.72 eV at Γ, but 0.67 eV on the spectrum's mesh, so a gap at Γ overstates its band gap.", "check_against_measurements": "None of these values has been checked against measurements.", "atoms_in_the_cell": {"Ge": 6, "Se": 16, "Te": 78}, "density_g_per_cm3": 5.483, "youngs_modulus_gpa": null, "mean_coordination": 2.28, "mean_bond_length_angstrom": 2.721, "formation_energy_ev_per_atom": 0.077, "static_dielectric_constant": 29.179, "refractive_index": 4.225, "tauc_gap_ev": 0.819, "bulk_modulus_gpa": null, "shear_modulus_gpa": null, "electronic_dielectric_constant": 15.972, "hse06_gap_between_levels_at_gamma_ev": 1.021, "failures": [], "structure_relaxed_by_dft": {"cubic_cell_side_angstrom": 15.224, "positions_angstrom": {"Ge": [[4.576, 6.186, 2.214], [9.645, 11.256, 10.257], [4.737, 2.671, 0.622], [12.242, 14.031, 10.887], [15.132, 10.709, 1.293], [4.454, 3.091, 8.832]], "Se": [[9.013, 7.548, 6.933], [13.086, 11.996, 1.327], [10.146, 2.298, 12.455], [13.988, 0.746, 7.832], [7.054, 13.503, 5.427], [8.652, 4.057, 11.656], [6.034, 2.367, 2.585], [6.628, 2.525, 14.381], [4.458, 9.296, 12.127], [3.132, 0.958, 0.097], [10.868, 12.259, 12.027], [3.419, 4.691, 0.698], [14.17, 13.588, 4.865], [9.294, 12.08, 15.14], [14.586, 10.06, 7.439], [6.84, 6.192, 1.478]], "Te": [[2.216, 3.326, 7.422], [11.43, 6.886, 7.496], [3.894, 9.2, 4.609], [3.529, 14.691, 4.477], [10.311, 7.823, 12.16], [9.877, 7.858, 2.901], [4.831, 10.903, 9.124], [0.811, 4.576, 13.037], [12.412, 7.974, 4.999], [8.722, 6.198, 4.795], [8.168, 9.343, 11.246], [10.229, 5.68, 10.426], [0.749, 10.144, 14.103], [4.565, 13.02, 6.512], [6.162, 4.713, 7.74], [4.468, 5.673, 4.76], [13.356, 2.536, 10.428], [7.734, 14.33, 12.2], [10.609, 14.46, 6.163], [14.106, 8.46, 2.222], [7.484, 2.704, 6.286], [0.69, 1.354, 10.556], [9.822, 4.764, 15.096], [7.991, 13.061, 9.291], [1.49, 8.757, 10.873], [12.131, 6.247, 14.499], [1.741, 12.085, 2.469], [4.225, 4.016, 11.319], [3.483, 14.702, 10.209], [6.133, 13.177, 2.49], [0.842, 4.046, 3.294], [11.356, 10.501, 8.456], [9.74, 2.748, 7.898], [5.891, 11.0, 13.345], [6.188, 5.937, 10.916], [5.955, 1.456, 12.085], [0.385, 11.474, 4.909], [5.756, 14.12, 15.183], [7.442, 8.809, 1.778], [1.095, 7.908, 3.976], [13.92, 4.932, 1.509], [6.466, 6.329, 13.698], [3.731, 8.665, 1.849], [12.512, 13.064, 8.262], [14.821, 4.35, 5.713], [12.794, 1.273, 5.634], [0.285, 6.469, 15.032], [2.416, 6.061, 8.104], [0.391, 14.829, 12.673], [14.301, 7.648, 10.39], [14.79, 12.552, 11.167], [8.718, 11.97, 6.676], [1.908, 13.468, 8.044], [0.809, 2.087, 0.169], [11.837, 12.937, 3.968], [0.028, 5.209, 9.329], [8.576, 11.663, 2.294], [10.079, 14.578, 0.427], [12.366, 14.996, 14.228], [11.788, 3.927, 6.421], [8.945, 0.525, 4.067], [5.511, 0.65, 8.766], [2.091, 10.25, 8.461], [0.031, 1.333, 2.759], [3.721, 12.516, 14.225], [6.004, 8.778, 7.836], [3.937, 7.423, 13.854], [6.617, 9.483, 5.209], [10.426, 4.305, 2.53], [13.503, 10.82, 12.969], [11.815, 8.961, 0.132], [11.079, 1.597, 2.593], [1.325, 0.291, 6.156], [4.342, 2.857, 4.444], [14.859, 7.687, 6.433], [13.437, 3.474, 13.064], [14.451, 14.131, 0.749], [9.598, 0.506, 10.686]]}}, "notes_on_the_results": {"why_null": "Values of youngs_modulus_gpa, bulk_modulus_gpa and shear_modulus_gpa that aren't known to be sound are left out."}, "run_times": ["melt and quench on a learned NEP in LAMMPS, and an anneal on PET-MAD-S 1.6, of which only 4 hot melts are used here, 6 runs (100 atoms): 830 to 1,167 s each on 4 vCPUs (AMD EPYC).", "r²SCAN+rVV10 dynamics in the DFT code, for one of a quench's four stages, 16 runs (100 atoms): 179 to 266 s each on one H100.", "r²SCAN+rVV10 relaxation, 4 runs (100 atoms): 262 to 588 s each on 8 vCPUs (AMD EPYC).", "r²SCAN optical spectrum and HSE06 levels in the DFT code, 4 runs (100 atoms): 139 to 535 s each on 16 vCPUs (AMD EPYC, Intel Xeon).", "r²SCAN+rVV10 elastic constants in the DFT code, with the ions' moves proposed by the learned potential PET-MAD-S 1.6, 4 runs (100 atoms): 207 to 589 s each on 16 vCPUs (AMD EPYC, Intel Xeon).", "r²SCAN response to a field in the DFT code, 3 runs (100 atoms): 24 to 43 s each on one H100.", "r²SCAN+rVV10 force constants in the DFT code, along moves proposed by the learned potential PET-MAD-S 1.6, 3 runs (100 atoms): 135 to 188 s each on 16 vCPUs (AMD EPYC)."]}